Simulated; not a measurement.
{"formula": "Mg2B24C", "space_group": "P-4n2", "property": "relaxed structure and formation energy", "method": {"name": "r²SCAN", "program": "dft", "known_error": "On alloys and other crystals with few anions or none in our tests, it missed measured formation enthalpies by 0.05 eV per atom and volumes by 1.5% on average."}, "notes": ["A learned potential took the relaxation's first steps, and DFT finished it. No distortion of lower symmetry was looked for, except any that an order of spins or orbitals brings, so the crystal may be unstable against one.", "The hull is built from a list of measured and predicted phases of these elements, in the same method. Most of those were relaxed by a learned potential and then loosely by DFT, which in a few left the potential's cell as it was.", "A label such as Mg1 counts that element's sites, in the structure's order.", "Our list of phases has no other structure of this formula, so none was compared.", "The gap in r²SCAN is typically 20 to 30% too narrow, by our tests."], "values": {"formation_energy_eV_per_atom": -0.157, "energy_above_hull_meV_per_atom": 0, "cohesive_energy_eV_per_atom": 6.07, "band_gap_eV": 2.74, "gap_is_direct": false, "least_direct_gap_eV": 2.83, "density_g_per_cm3": 2.62, "volume_Å3_per_atom": 7.53, "magnetic_order": "none", "dimensions_of_bonding": 3, "is_polar": false, "nearest_neighbours_Å": {"B–C": 1.67, "B–B": 1.68, "Mg–B": 2.12}, "neighbours": {"Mg1": "12 B (4 at 2.27, 4 at 2.30 and 4 at 2.46 Å) and 2 C at 2.54 Å", "Mg2": "8 B (4 at 2.12 and 4 at 2.47 Å) [4 more B at 2.68 Å]", "B1 and B3": "6 B at 1.76 to 1.90 Å and 1 Mg at 2.27 to 2.30 Å", "B2": "6 B at 1.78 to 1.95 Å and 1 Mg at 2.47 Å", "B4": "6 B (5 at 1.73 to 1.85 and 1 at 2.08 Å) and 1 Mg at 2.12 Å", "B5": "1 C at 1.67 Å, 5 B at 1.73 to 1.87 Å and 1 Mg at 2.46 Å", "B6": "6 B at 1.68 to 1.87 Å", "C": "4 B at 1.67 Å and 2 Mg at 2.54 Å"}, "lowest_mixture_of_other_formulas": [{"formula": "Mg2B25", "space_group": "P-4n2", "share_of_atoms": 0.682, "formation_energy_eV_per_atom": -0.1, "structure_is_by_analogy": true}, {"formula": "MgB12C2", "space_group": "Imma", "share_of_atoms": 0.278, "formation_energy_eV_per_atom": -0.194, "structure_is_from": "the Materials Project"}, {"formula": "MgB7", "space_group": "Imma", "share_of_atoms": 0.04, "formation_energy_eV_per_atom": -0.16, "structure_is_from": "the Materials Project"}], "energy_above_that_mixture_meV_per_atom": -29}, "structure": {"cell": {"a": 8.947, "c": 5.077}, "sites": [["Mg", "2a", 0, 0, 0], ["Mg", "2c", 0, 0.5, 0.25], ["B", "8i", 0.0778, 0.2407, 0.9153], ["B", "8i", 0.0797, 0.3252, 0.5985], ["B", "8i", 0.0926, 0.7692, 0.0874], ["B", "8i", 0.0985, 0.6938, 0.4164], ["B", "8i", 0.116, 0.1283, 0.6245], ["B", "8i", 0.2354, 0.2514, 0.4149], ["C", "2b", 0, 0, 0.5]], "relaxed_in": "r²SCAN", "before_relaxation": {"source": "a calculated one from the Materials Project", "space_group": "P-4n2", "cell": {"a": 8.948, "c": 5.077}, "sites": [["Mg", "2a", 0, 0, 0], ["Mg", "2c", 0, 0.5, 0.25], ["B", "8i", 0.0777, 0.2408, 0.9154], ["B", "8i", 0.0796, 0.3254, 0.5987], ["B", "8i", 0.0928, 0.7693, 0.0875], ["B", "8i", 0.0986, 0.6939, 0.4166], ["B", "8i", 0.1158, 0.1285, 0.6244], ["B", "8i", 0.2352, 0.2515, 0.4149], ["C", "2b", 0, 0, 0.5]]}}, "notes_on_the_results": {"notes": ["The formation energy is relative to hcp Mg, α-rhombohedral B and graphite.", "The relaxed crystal is itself among the listed phases, one from the Materials Project, and the Materials Project or the COD lists a sample in its space group.", "No moments survive from a start with parallel spins.", "The band gap is indirect, from Γ to A. The least direct gap lies at A."]}, "run_times": {"relaxation_and_ground_state": ["The learned potential PET-MAD, first guess at the structure, which DFT may not use (54 atoms): 13 s on 4 vCPUs (AMD EPYC).", "r²SCAN single point, 2 runs (54 atoms): 28 s (90 k-points) and 58 s (24 k-points, spin-polarised) on 4 vCPUs.", "r²SCAN relaxation (54 atoms, 24 k-points, 8 steps): 2.8 min on 4 vCPUs (Intel Xeon 6975P-C).", "r²SCAN single point with band energies, 2 runs (54 atoms, 24 k-points): 29 s (bands at 6 k-points) and 41 s (bands at 24 k-points) on 4 vCPUs.", "Together these used 23 vCPU-minutes."]}}